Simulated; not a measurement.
{"formula": "Y2Fe3Ga9", "space_group": "Cmcm", "property": "magnetic ground state among collinear orders", "method": {"name": "r²SCAN", "program": "dft", "known_error": "On metals of V to Ni other than oxides and halides in our tests, it told rightly whether a magnet has a net moment or is an antiferromagnet in 82 of 96, made strong magnets' net moments 14% too large on average, and gave moments to 13 of 22 that have no magnetic order. Its competing phases and elements may have used any of our builds. Put on one zero, their energies agreed within 0.13 meV per atom in nine of ten, but about one magnetic run in fifty ended in another state."}, "notes": ["The moments are spins alone, and a site's is that within a sphere whose radius is about 0.4 of its atom's shortest bond.", "A label such as Fe1 counts that element's sites, in the structure's order.", "r²SCAN puts the magnetic metals Cr, Fe and Co too low in energy beside many of their compounds, so one that has been made can seem unstable, most of all where that element is among its competing phases.", "Plain r²SCAN's moments in the antiferromagnetic metals that we tested were about right where the measured ones are large, but 1 to 2 μB too high where those are about 2 μB or less. Plain r²SCAN also gives moments, small or large, to many metals that have no magnetic order."], "caution": "Some of these results are doubtful; see the notes after them.", "structure": {"cell": {"a": 12.45, "b": 7.529, "c": 9.674}, "sites": [["Y", "8g", 0.1602, 0.1571, 0.25], ["Fe", "4a", 0, 0, 0], ["Fe", "8e", 0.3243, 0, 0], ["Ga", "4c", 0, 0.8633, 0.25], ["Ga", "8f", 0, 0.3397, 0.0627], ["Ga", "8g", 0.108, 0.5545, 0.25], ["Ga", "16h", 0.1648, 0.1782, 0.5721]], "relaxed_in": "r²SCAN", "starting_structure": "a guess, made by putting other elements into another crystal's structure, and relaxing or resizing it with learned potentials"}, "values": {"magnetic_order": "antiferromagnetic", "kind_of_order_is_decided_in_this_method": true, "net_moment_μB_per_formula_unit": 0.0, "site_moments_μB": {"Fe1": [2.3, -2.3], "Fe2": [2.2, -2.2], "Ga1": [0.04, -0.04]}, "list_of_orders": [{"order": "the ground state's order (spins opposed in none of the Fe1–Fe2 pairs at 4.04 Å, all of the Fe2–Fe2 pairs at 4.20 Å and none of the Fe1–Fe1 pairs at 4.76 Å)", "energy_meV_per_magnetic_atom": -96}, {"order": "spins opposed in none of the Fe1–Fe2 pairs at 4.04 Å, all of the Fe2–Fe2 pairs at 4.20 Å and half of the Fe1–Fe1 pairs at 4.76 Å", "energy_meV_per_magnetic_atom": -80}, {"order": "spins opposed in none of the Fe1–Fe2 pairs at 4.04 Å, all of the Fe2–Fe2 pairs at 4.20 Å and all of the Fe1–Fe1 pairs at 4.76 Å", "energy_meV_per_magnetic_atom": -79}, {"order": "spins opposed in all of the Fe1–Fe2 pairs at 4.04 Å, half of the Fe2–Fe2 pairs at 4.20 Å and none of the Fe1–Fe1 pairs at 4.76 Å", "energy_meV_per_magnetic_atom": -69}, {"order": "parallel spins", "energy_meV_per_magnetic_atom": 0}]}, "ground_state": {"method": "r²SCAN", "program": "dft", "energy_above_hull_meV_per_atom": 50}, "notes_on_the_results": {"notes": ["By their coarse meshes of k-points, the list's energies can be several meV off.", "Spins are parallel out to 4.04 Å, and opposed in all of the Fe2–Fe2 pairs at 4.19 Å and in all of the Fe1–Fe2 pairs at 4.35 Å. The spins form alternating (010) layers, 3.8 Å apart.", "This is the lowest state found from 33 collinear starts. The list's distances and energies, per Fe, are from rougher runs with fewer k-points, on the structure relaxed from parallel spins. With the two compared states relaxed and with the full k-points, this state lies 107 meV per Fe below parallel spins. The list leaves out further states, from −63 up."]}}